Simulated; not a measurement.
{"formula": "EuCu4Ga", "space_group": "Cmmm", "property": "magnetic ground state among collinear orders", "method": {"name": "r²SCAN", "program": "dft", "known_error": "On compounds whose moments are Eu's in our tests, it told rightly whether a magnet has a net moment or is an antiferromagnet in 40 of 65, gave a net moment to 25 of the 51 antiferromagnets, and gave moments to all 6 that have no magnetic order. Its competing phases and elements may have used any of our builds. Put on one zero, their energies agreed within 0.13 meV per atom in nine of ten, but about one magnetic run in fifty ended in another state."}, "notes": ["The moments are spins alone, and a site's is that within a sphere whose radius is about 0.4 of its atom's shortest bond.", "r²SCAN puts Eu's filled 4f levels too high, which narrows the gap of a compound of divalent Eu or closes it, and its volume can be 5% too small. It also binds trivalent Eu too weakly, by about 0.6 eV for each Eu atom beyond its usual error, in our test against measurement.", "r²SCAN can choose the wrong magnetic order in a metal."], "caution": "Some of these results are doubtful; see the notes after them.", "values": {"magnetic_order": "antiferromagnetic", "kind_of_order_is_decided_in_this_method": false, "net_moment_μB_per_formula_unit": 0.0, "site_moments_μB": {"Eu": [6.69, -6.69]}, "list_of_orders": [{"order": "the ground state's order (spins opposed in all of the Eu–Eu pairs at 4.08 Å and all at 5.14 Å)", "energy_meV_per_magnetic_atom": -3.5}, {"order": "spins opposed in all of the Eu–Eu pairs at 4.08 Å and half at 5.14 Å", "energy_meV_per_magnetic_atom": -1.5}, {"order": "parallel spins", "energy_meV_per_magnetic_atom": 0}, {"order": "spins opposed in none of the Eu–Eu pairs at 4.08 Å and half at 5.14 Å", "energy_meV_per_magnetic_atom": 1.1}]}, "structure": {"cell": {"a": 5.193, "b": 8.893, "c": 4.075}, "sites": [["Eu", "2a", 0, 0, 0], ["Cu", "4f", 0.25, 0.25, 0.5], ["Cu", "4i", 0, 0.3313, 0], ["Ga", "2c", 0.5, 0, 0.5]], "relaxed_in": "r²SCAN", "starting_structure": "a guess, made by putting other elements into another crystal's structure, and relaxing or resizing it with learned potentials"}, "ground_state": {"method": "r²SCAN", "program": "dft", "energy_above_hull_meV_per_atom": 0}, "notes_on_the_results": {"notes": ["By their coarse meshes of k-points, the list's energies can be several meV off.", "The magnetic order is undecided, since the lowest states are too close to rank with confidence. One of them has a net moment of 7.0 μB per formula unit, and the values are for another. Spins are opposed in all of the Eu–Eu pairs at 4.08 Å and in all at 5.15 Å.", "This is the lowest state found from six collinear starts. The list's distances and energies, per Eu, are from rougher runs with fewer k-points, on the structure relaxed from parallel spins. With the two compared states relaxed and with the full k-points, this state lies 1.6 meV per Eu below parallel spins. The list leaves out further states, from +6.6 up."]}}